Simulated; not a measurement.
{"formula": "Zr3Au4Ga2", "space_group": "C2/m", "property": "plasma frequency and Fermi velocity", "method": {"name": "r²SCAN", "program": "The DFT code and BoltzTraP2 26.3.1", "known_error": "In our tests on 28 metals, its plasma frequencies missed the measured ones by 13% in the median and were mostly too high, most of all in the magnets Fe and FeSn, at 1.7 and 2.6 times the measured."}, "notes": ["BoltzTraP2 interpolated the bands from 956 irreducible k-points. The sums over the Fermi surface are at 300 K, without spin–orbit coupling. The plasma frequency is Drude's, unscreened. All electrons are taken to have one mean free path λ, which isn't calculated. Correlations that make electrons heavier are left out.", "These are the figures of the magnetic order that is given, and can change much with that order."], "caution": "The crystal's structure or ground state is in some doubt; see the notes after the results.", "values": {"plasma_frequency_eV": 4.66, "rms_fermi_velocity_1e5_m_per_s": 6.21, "resistivity_times_mean_free_path_1e-16_ohm_m2": 14.7, "lowest_plasma_frequency_eV": 3.34, "highest_plasma_frequency_eV": 6.52, "resistivity_times_mean_free_path_along_best_axis_1e-16_ohm_m2": 7.84, "resistivity_times_mean_free_path_along_worst_axis_1e-16_ohm_m2": 26.4, "spin_polarisation_of_current_percent": 2}, "structure": {"cell": {"a": 9.982, "b": 4.576, "c": 8.462, "beta": 122.08}, "sites": [["Zr", "2a", 0, 0, 0], ["Zr", "4i", 0.3363, 0, 0.3303], ["Au", "4i", 0.0653, 0, 0.3916], ["Au", "4i", 0.287, 0, 0.9426], ["Ga", "4i", 0.3888, 0, 0.7194]], "relaxed_in": "r²SCAN", "starting_structure": "a calculated one from the Alexandria database"}, "ground_state": {"method": "r²SCAN", "program": "dft", "energy_above_hull_meV_per_atom": 43, "magnetic_order": "ferrimagnetic", "kind_of_order_is_decided_in_this_method": false}, "notes_on_the_results": {"notes": ["The plasma frequency is 6.52 eV along [101], 3.36 along b and 3.34 at 12° from [10−1], with a root mean square of 4.66.", "The resistivity times λ is 7.84 × 10⁻¹⁶ Ω m² along [101], 26.3 along b and 26.4 at 11° from [10−1], with a harmonic mean of 14.7.", "The mean plasma frequency is 3.32 eV for the spin of the positive moments and 3.26 eV for the spin of the negative moments, which add in squares. In these sums the two spins have 0.21 and 0.18 states per eV and atom, with root-mean-square velocities of 6.03 and 6.41 × 10⁵ m/s. With one relaxation time, the current's spin polarisation is 2%, in favour of the spin of the positive moments.", "The remaining notes are on the crystal's structure and ground state.", "The magnetic order is undecided, since the lowest states are too close to rank with confidence. DFT often gives a metal weak moments that the real one lacks, so this one's may not be real."]}, "run_times": {"this_property": ["r²SCAN single point with band energies, 6 runs (9 atoms, 576 k-points, spin-polarised): from 37 s (bands at 134 k-points) to 65 s (bands at 320 k-points) on 16 vCPUs (AMD EPYC), summing to 5.0 min.", "BoltzTraP2, band interpolation and Boltzmann transport, 3 runs (9 atoms, 10 bands): from 7 s (134 irreducible k-points) to 10 s (956 irreducible k-points) on 4 vCPUs (AMD EPYC), summing to 24 s.", "Together these used 81 vCPU-minutes."]}}